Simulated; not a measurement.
{"formula": "P2O5", "space_group": "Fdd2", "property": "point defect", "of": {"defect": "Cl on O's site", "site": ["O", "16b", 0.0842, 0.3062, 0.0188]}, "method": {"name": "HSE06 supercell at one k-point, with the atoms held where r²SCAN left them after a search in PBEsol, and corrected for its size", "program": "VASP 6.6.1, with our DFT code for the band gap and the permittivities, and pydefect 0.10.1 for the correction", "known_error": "Twenty donors' levels were 0.13 eV from measured ones on average, but the eight deeper than 0.1 eV were 0.3 off and the worst 1.2."}, "notes": ["Only the nearest neighbours are listed, so longer bonds may be left out.", "The remaining notes are on the crystal's structure and ground state.", "A real form can lie above another if it is made at high pressure or temperature. DFT can also misrank two forms, as r²SCAN puts rutile above anatase, and hcp Co above bcc.", "The gap in r²SCAN is typically 20 to 30% too narrow, by our tests."], "caution": "Some of these results are doubtful; see the notes after them.", "structure": {"cell": {"a": 8.137, "b": 16.367, "c": 5.32}, "sites": [["P", "16b", 0.0802, 0.0753, 0], ["O", "8a", 0, 0, 0.1431], ["O", "16b", 0.0709, 0.3637, 0.4746], ["O", "16b", 0.0842, 0.3062, 0.0188]], "relaxed_in": "r²SCAN", "starting_structure": "a measured one from the Crystallography Open Database"}, "values": {"host_band_gap_eV": 7.62, "stable_charges": [1, -1], "transition_levels": [{"charges": "+1/-1", "above_valence_band_eV": 4.66, "below_conduction_band_eV": 2.96}]}, "ground_state": {"method": "r²SCAN", "program": "our DFT code", "energy_above_hull_meV_per_atom": 7, "magnetic_order": "none"}, "notes_on_the_results": {"notes": ["Charges from +1 to −1 were calculated, in a supercell of 84 atoms whose images lie 10.6 Å apart. There, at one mean-value k-point, away from Γ, VASP relaxed 13 defect structures with PBEsol, and then, with r²SCAN, the best at each charge that the defect held. A relaxation stops, often at its first step in the second functional, once it is predicted to gain under 4 meV more in the first or 8 meV in the second, and that gain is counted. One that runs out of steps may have up to 50 meV left. The size correction (after Kumagai and Oba) uses a static permittivity of 3.5 to 5.6 by axis. Of three sites it is on the one that is lowest at a charge of +1, by 1.60 and 1.92 eV in PBEsol. Its other charges were started only there, and on another site its levels may differ.", "VASP then ran HSE06 on three of the defect's structures and on the perfect cell, with the atoms held. Those are the states that were stable in r²SCAN or might become so, and the hybrid hasn't tested any other charge. The valence-band top is the perfect cell's highest level, moved by r²SCAN's step from its k-point to the true top, and the gap of 7.6 eV is HSE06's by our DFT code.", "As the Fermi level rises through the gap, the defect's charge goes from +1 to −1. (+1/−1) lies 4.66 eV above the valence-band top and 2.96 eV below the conduction-band bottom. It takes more than one electron at once (negative U), and there the charge 0 lies 0.14 eV higher.", "Counting from the valence-band top, the study from r²SCAN's energies, in the same gap, has (+1/−1) at 4.62 eV.", "At a charge of +1, it has 1 P at 1.93 Å, where O had 1 P at 1.45 Å. At a charge of −1, it has 2 P at 2.39 to 2.90 Å and 3 O at 2.66 to 2.89 Å, where O had 1 P at 1.45 Å and 1 O at 3.05 Å, and lies 1.5 Å off the site.", "HSE06 often makes so wide a gap too narrow, by a few tenths of an eV or, in the widest, by over 2 eV, so levels may lie further from one edge or both than is given, and one just inside the true gap may be missed.", "The remaining notes are on the crystal's structure and ground state.", "The crystal lies 7 meV per atom above another structure of this formula, a measured one (COD 2003536) in space group Pnma, whose strongest bonds, judged by their lengths, form layers."]}, "run_times": {"this_property": ["Our DFT code, r²SCAN single point (14 atoms, 48 k-points): 12 s on 4 vCPUs (AMD EPYC).", "Our DFT code, HSE06 single point with band energies (14 atoms, 32 k-points, bands at 1 k-point): 31 s on 16 vCPUs (AMD EPYC).", "Our DFT code, r²SCAN single point with band energies (14 atoms, 96 k-points, bands at 4 k-points): 17 s on 4 vCPUs (AMD EPYC).", "Our DFT code, r²SCAN DFPT Γ-point phonons, permittivity and Born charges with their ground state (14 atoms, 48 k-points, further k-points of its own for the field's response): 18 s on 16 vCPUs (AMD EPYC).", "pydefect, finite-size charge corrections, 14 runs: 2 to 4 s each on 4 vCPUs, summing to 34 s.", "Its runs, timed or not, include those on the perfect crystal, and the semilocal search for the defect's structures."]}}